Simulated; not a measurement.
{"formula": "K2CrO4", "space_group": "Pnma", "property": "relaxed structure and ground state", "method": {"name": "rVV10", "program": "VASP 6.6.1", "in_general": "The crystal is relaxed with density functional theory in VASP, a plane-wave PAW code, using rVV10, a nonlocal van der Waals functional, with spin. DFT starts from a learned potential's guess (PET-MAD or PET-OMat) where that lies near the starting structure, and from the starting structure too where the guess goes far. A few collinear magnetic orders are tried wherever a moment survives, and the relaxation keeps the starting symmetry unless such an order lowers it. All this is at 0 K, for perfectly ordered crystals, without zero-point energy, spin–orbit coupling or a Hubbard U. VASP gives the energies, forces and stresses, and our own optimiser moves the atoms and the cell, with the stress corrected for the finite cutoff."}, "structure": {"cell": {"a": 7.632, "b": 5.853, "c": 10.34}, "sites": [["K", "4c", 0.0149, 0.25, 0.1977], ["K", "4c", 0.3363, 0.25, 0.9136], ["Cr", "4c", 0.2703, 0.25, 0.5779], ["O", "4c", 0.2005, 0.25, 0.4247], ["O", "4c", 0.4879, 0.25, 0.5831], ["O", "8d", 0.1924, 0.018, 0.6513]], "relaxed_in": "rVV10", "starting_structure": "a measured one from the Crystallography Open Database", "before_relaxation": {"space_group": "Pnma", "cell": {"a": 7.663, "b": 5.922, "c": 10.388}, "sites": [["K", "4c", 0.0111, 0.25, 0.1998], ["K", "4c", 0.3346, 0.25, 0.9145], ["Cr", "4c", 0.271, 0.25, 0.5794], ["O", "4c", 0.1976, 0.25, 0.43], ["O", "4c", 0.4845, 0.25, 0.58], ["O", "8d", 0.1978, 0.0233, 0.6529]]}}, "values": {"volume_Å3_per_atom": 16.5, "density_g_per_cm3": 2.79, "formation_energy_eV_per_atom": -2.2, "band_gap_eV": 2.82, "least_direct_gap_eV": 2.82, "magnetic_order": "none"}, "measured": ["Measured at an unlisted temperature: a = 7.663 Å, b = 5.922 Å and c = 10.388 Å (McGinnety, Acta Crystallographica B, 1972; COD 9007570). The relaxed volume is 2.0% smaller. In the measured cell, the relaxed fractional coordinates put every atom within 0.06 Å of its measured place."], "notes_on_the_results": {"notes": ["Relaxed K₂CrO₄: space group Pnma, 28 atoms in the primitive cell, 16.50 Å³ per atom, 2.79 g/cm³", "Neighbours: K1 has 9 O at 2.71 to 3.16 Å. K2 has 10 O at 2.66 to 3.24 Å [1 more O at 3.61 Å]. Cr has 4 O (1 at 1.66 and 3 at 1.67 Å) [CrO₄ tetrahedron]. O1 has 1 Cr at 1.67 Å and 5 K at 2.71 to 3.24 Å. O2 has 1 Cr at 1.66 Å and 4 K (1 at 2.66, 1 at 2.91 and 2 at 3.16 Å). O3 has 1 Cr at 1.67 Å and 5 K at 2.72 to 3.23 Å. The shortest K–Cr distance is 3.31 Å and K–K 3.83 Å.", "Formation energy: −2.200 eV per atom, from bcc K (space group Im-3m), antiferromagnetic bcc Cr (space group Im-3m) and O₂ molecules.", "Magnetism: no moments survive from a start with parallel spins.", "Band gap (rVV10): 2.82 eV, direct, at Γ."]}, "run_times": {"this_calculation": ["The learned potential PET-OMat, first guess at the structure, which DFT may not use (28 atoms): 11 s on 4 vCPUs (AMD EPYC).", "VASP, rVV10 single point, 2 runs (28 atoms): 2.3 min (12 k-points, spin-polarised, light settings) and 4.3 min (54 k-points) on 32 vCPUs.", "The learned potential PET-OMat, finite-difference Hessian to precondition DFT's relaxation (28 atoms): 14 s on 4 vCPUs (AMD EPYC).", "VASP, rVV10 relaxation (28 atoms, 12 k-points, 5 steps): 7.4 min on 32 vCPUs (AMD EPYC).", "VASP, rVV10 single point with band energies (28 atoms, 24 k-points, bands at 72 k-points): 11 min on 32 vCPUs (AMD EPYC).", "Together these used 13 vCPU-hours."]}}